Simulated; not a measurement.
{"material": "Nb(110) on HfO₂(−111) (baddeleyite structure)", "family": "metal films on oxides and halides", "design": {"metal": "Nb(110)", "substrate": "HfO2(-111)"}, "interface": "Nb(110) on HfO₂(−111) (baddeleyite structure)", "metal_structure": "bcc", "model": "A clean film on a clean face, at 0 K. It is strained to a common cell with at least six of its atoms to a layer, and never to a smaller one or a multiple of that, even where the two lattices match, so it usually meets the face at many different sites. The work of adhesion is the work to part them, or twice the metal's surface energy if that is less. The contact angle follows from it by the Young–Dupré equation.", "method": "r²SCAN+rVV10 with PAW at 450 eV, in the DFT code. The learned potential PET-MAD searched for the face's reconstruction and the film's placing, and DFT relaxed the lowest that it found, with the ceramic's lower half held and the film's outer layers rigid. There is no dipole correction. Each material's crystal and surface energy, and an insulator's band edges, were calculated once beforehand, and aren't among this design's timed runs.", "check_against_measurements": {"summary": "The work of adhesion was compared with published wetting, mostly read at second hand (Harding 1970, Ogino 1973, Li 1992, Gladkikh 2015, and others). Nearly all is of liquid drops, whose works were divided by 0.78, the median ratio of the liquids' measured tensions to the calculated surface energies. On 46 pairs, changes were 0.73 J/m² off, against 0.84 for predicting none, but changes of substrate alone were no better than predicting none, and Fe, Co and Ni on silica came out about 1 J/m² too low. So the least change is supported only for a change of metal. A single contact angle, fitted to all pairs, does better, at 0.60. Pairs that reacted in the laboratory were left out, though some are allowed here, such as Ti on MgO. The angle was not scored, and the height and the barrier are unchecked. Three pairs that were found later, on Y₂O₃ and BaTiO₃, were missed by 0.4 to 0.6 J/m², and leave those figures nearly as they are. Only 16 of the listed crystals were compared, so the rest are unchecked, as are films of Sb, Bi and compounds.", "properties": {"work of adhesion": {"bar": "missed, with an error in a change of 0.73 J/m² where at most 0.45 was allowed, and 73% of signs right where 80% were needed", "least_change_taken_as_resolved": "0.8 J/m²"}}, "failed": {"a work of adhesion's change between two substrates": "an error in a change of 0.68 J/m², against a bar of 0.45 and 0.60 for predicting no change"}}, "work_of_adhesion_J_per_m2": 1.92, "work_to_part_J_per_m2": 1.92, "work_to_part_before_sides_relax_J_per_m2": 2.84, "work_to_part_by_PET_MAD_J_per_m2": 1.51, "contact_angle_degrees": 103, "metal_surface_energy_J_per_m2": 2.48, "ceramic_surface_energy_mean_of_both_faces_J_per_m2": 1.49, "first_layer_above_highest_ceramic_atom_angstrom": 1.53, "first_layer_to_nearest_ceramic_atom": {"Nb–O": {"least_angstrom": 2.08, "mean_angstrom": 2.32}, "Nb–Hf": {"least_angstrom": 2.89, "mean_angstrom": 3.14}}, "area_angstrom2": 87.3, "film_principal_strains": [0.0482, -0.014], "angle_as_laid_between_film_shortest_in_plane_bond_and_face_shortest_repeat_degrees": 12.1, "k_mesh": [4, 2, 1], "electron_barrier_with_HSE06_edges_eV": 1.66, "ceramic_HSE06_gap_on_its_mesh_eV": 5.71, "barrier_range_over_the_middle_atoms_eV": 0.87, "barrier_definition": "The bulk's HSE06 conduction edge, lined up on the electrostatic potential at the slab's middle atoms, less the slab's r²SCAN+rVV10 Fermi level. The range is the span of those atoms' line-ups. That span is between single sites of a thin, relaxed slab, and isn't the mean's error. In 101 test designs the innermost atoms alone moved the mean by at most about 0.25 eV.", "bulk_HSE06_and_r2SCAN_edges_seconds_on_16_CPUs": 60, "structure_relaxed_by_PET_MAD": {"cell_angstrom": [[-3.48, 6.513, 0.0], [-9.924, -6.513, 0.0], [0.0, 0.0, 28.336]], "elements": ["O", "O", "O", "O", "O", "O", "Hf", "Hf", "O", "O", "Hf", "Hf", "Hf", "Hf", "O", "O", "Hf", "Hf", "O", "O", "O", "O", "O", "O", "O", "O", "O", "O", "O", "O", "Hf", "Hf", "O", "O", "Hf", "Hf", "Hf", "Hf", "O", "O", "Hf", "Hf", "O", "O", "O", "O", "O", "O", "O", "O", "O", "O", "O", "O", "Hf", "Hf", "O", "O", "Hf", "Hf", "Hf", "Hf", "O", "O", "Hf", "Hf", "O", "O", "O", "O", "O", "O", "Nb", "Nb", "Nb", "Nb", "Nb", "Nb", "Nb", "Nb", "Nb", "Nb", "Nb", "Nb", "Nb", "Nb", "Nb", "Nb", "Nb", "Nb", "Nb", "Nb", "Nb", "Nb", "Nb", "Nb", "Nb", "Nb", "Nb", "Nb", "Nb", "Nb", "Nb", "Nb", "Nb", "Nb", "Nb", "Nb", "Nb", "Nb", "Nb", "Nb", "Nb", "Nb", "Nb", "Nb"], "positions_angstrom": [[-4.999, 1.59, 5.5], [-8.221, -4.924, 5.5], [-2.051, 2.442, 5.941], [-8.753, 2.442, 5.941], [-3.516, 5.781, 6.031], [-6.738, -0.733, 6.031], [-9.978, -5.011, 6.378], [-6.756, 1.502, 6.378], [-9.831, -2.896, 6.38], [-6.609, 3.618, 6.38], [-11.821, -2.125, 6.647], [-5.119, -2.125, 6.647], [-8.52, -1.416, 6.925], [-5.298, 5.097, 6.925], [-10.458, -0.54, 6.684], [-3.756, -0.54, 6.684], [-3.646, 1.513, 6.936], [-10.348, 1.513, 6.936], [-3.848, 3.661, 7.434], [-7.07, -2.853, 7.434], [-1.65, 0.548, 7.64], [-8.352, 0.548, 7.64], [-5.585, 1.445, 7.983], [-8.807, -5.068, 7.983], [-11.586, -2.422, 8.615], [-4.884, -2.422, 8.615], [-8.805, -1.725, 8.985], [-5.583, 4.788, 8.985], [-3.37, 1.727, 9.221], [-10.072, 1.727, 9.221], [-3.614, 3.913, 9.527], [-6.836, -2.6, 9.527], [-3.41, 5.942, 9.63], [-6.632, -0.571, 9.63], [-1.874, 0.314, 9.787], [-8.576, 0.314, 9.787], [-5.344, 0.984, 9.957], [-8.566, -5.53, 9.957], [-10.514, -4.638, 10.171], [-7.284, 1.86, 10.169], [-10.319, -2.624, 10.238], [-7.077, 3.888, 10.201], [-10.55, -0.43, 10.553], [-3.819, -0.447, 10.534], [-5.108, 2.979, 10.782], [-8.307, -3.484, 10.824], [-2.32, 3.852, 11.155], [-5.538, -2.737, 11.129], [-8.427, -0.048, 11.837], [-1.625, -0.198, 11.821], [-5.565, 0.57, 12.19], [-8.783, -5.712, 12.167], [-10.047, -2.358, 12.417], [-6.803, 4.1, 12.34], [-10.384, -0.186, 12.654], [-3.543, -0.234, 12.664], [-3.388, 1.807, 12.659], [-10.095, 1.836, 13.133], [-5.368, 2.612, 12.934], [-8.569, -3.751, 13.029], [-2.108, 3.343, 13.147], [-5.233, -3.13, 13.09], [-4.134, 4.093, 13.592], [-7.164, -2.195, 13.433], [-7.114, -0.157, 13.359], [-0.365, -0.154, 13.421], [-10.466, -4.522, 13.864], [-7.283, 1.983, 13.755], [-11.915, -1.133, 13.739], [-4.808, -1.304, 14.161], [-9.122, -0.211, 14.331], [-2.338, -0.164, 14.352], [-10.075, 4.382, 15.712], [-9.852, 1.503, 15.57], [-9.235, -1.548, 15.894], [-12.499, 1.865, 15.893], [-12.007, -1.052, 15.874], [-11.654, -3.919, 16.105], [-14.802, -0.46, 16.198], [-14.271, -3.224, 15.76], [-14.133, -6.268, 15.769], [-17.237, -2.676, 15.85], [-6.799, 1.083, 15.938], [-5.366, -0.911, 18.116], [-8.515, 2.639, 18.073], [-8.092, -0.357, 18.105], [-11.193, 3.187, 18.129], [-10.775, 0.235, 18.115], [-10.466, -2.734, 18.232], [-13.509, 0.81, 18.269], [-13.233, -2.184, 18.239], [-12.88, -5.126, 18.209], [-16.067, -1.602, 18.194], [-15.638, -4.489, 18.148], [-10.014, 4.37, 20.505], [-9.651, 1.409, 20.505], [-9.288, -1.551, 20.505], [-12.404, 2.001, 20.505], [-12.041, -0.959, 20.505], [-11.678, -3.92, 20.505], [-14.794, -0.367, 20.505], [-14.431, -3.328, 20.505], [-14.068, -6.288, 20.505], [-17.185, -2.736, 20.505], [-6.897, 0.817, 20.505], [-5.339, -0.959, 22.836], [-8.456, 2.594, 22.836], [-8.092, -0.367, 22.836], [-11.209, 3.186, 22.836], [-10.846, 0.225, 22.836], [-10.483, -2.736, 22.836], [-13.599, 0.817, 22.836], [-13.236, -2.143, 22.836], [-12.873, -5.104, 22.836], [-15.99, -1.551, 22.836], [-15.626, -4.512, 22.836]]}, "structure_relaxed_by_DFT": {"cell_angstrom": [[-3.48, 6.513, 0.0], [-9.924, -6.513, 0.0], [0.0, 0.0, 28.336]], "elements": ["O", "O", "O", "O", "O", "O", "Hf", "Hf", "O", "O", "Hf", "Hf", "Hf", "Hf", "O", "O", "Hf", "Hf", "O", "O", "O", "O", "O", "O", "O", "O", "O", "O", "O", "O", "Hf", "Hf", "O", "O", "Hf", "Hf", "Hf", "Hf", "O", "O", "Hf", "Hf", "O", "O", "O", "O", "O", "O", "O", "O", "O", "O", "O", "O", "Hf", "Hf", "O", "O", "Hf", "Hf", "Hf", "Hf", "O", "O", "Hf", "Hf", "O", "O", "O", "O", "O", "O", "Nb", "Nb", "Nb", "Nb", "Nb", "Nb", "Nb", "Nb", "Nb", "Nb", "Nb", "Nb", "Nb", "Nb", "Nb", "Nb", "Nb", "Nb", "Nb", "Nb", "Nb", "Nb", "Nb", "Nb", "Nb", "Nb", "Nb", "Nb", "Nb", "Nb", "Nb", "Nb", "Nb", "Nb", "Nb", "Nb", "Nb", "Nb", "Nb", "Nb", "Nb", "Nb", "Nb", "Nb"], "positions_angstrom": [[-4.999, 1.59, 5.5], [-8.221, -4.924, 5.5], [-2.051, 2.442, 5.941], [-8.753, 2.442, 5.941], [-3.516, 5.781, 6.031], [-6.738, -0.733, 6.031], [-9.978, -5.011, 6.378], [-6.756, 1.502, 6.378], [-9.831, -2.896, 6.38], [-6.609, 3.618, 6.38], [-11.821, -2.125, 6.647], [-5.119, -2.125, 6.647], [-8.52, -1.416, 6.925], [-5.298, 5.097, 6.925], [-10.458, -0.54, 6.684], [-3.756, -0.54, 6.684], [-3.646, 1.513, 6.936], [-10.348, 1.513, 6.936], [-3.848, 3.661, 7.434], [-7.07, -2.853, 7.434], [-1.65, 0.548, 7.64], [-8.352, 0.548, 7.64], [-5.585, 1.445, 7.983], [-8.807, -5.068, 7.983], [-11.586, -2.422, 8.615], [-4.884, -2.422, 8.615], [-8.805, -1.725, 8.985], [-5.583, 4.788, 8.985], [-3.37, 1.727, 9.221], [-10.072, 1.727, 9.221], [-3.614, 3.913, 9.527], [-6.836, -2.6, 9.527], [-3.41, 5.942, 9.63], [-6.632, -0.571, 9.63], [-1.874, 0.314, 9.787], [-8.576, 0.314, 9.787], [-5.344, 0.984, 9.957], [-8.566, -5.53, 9.957], [-10.528, -4.638, 10.149], [-7.297, 1.86, 10.158], [-10.317, -2.624, 10.253], [-7.08, 3.894, 10.217], [-10.565, -0.433, 10.522], [-3.83, -0.451, 10.5], [-5.121, 2.98, 10.744], [-8.322, -3.485, 10.77], [-2.324, 3.86, 11.123], [-5.541, -2.7, 11.114], [-8.442, -0.112, 11.795], [-1.64, -0.256, 11.777], [-5.571, 0.554, 12.146], [-8.81, -5.718, 12.121], [-10.058, -2.402, 12.397], [-6.812, 4.073, 12.329], [-10.402, -0.177, 12.644], [-3.548, -0.239, 12.665], [-3.374, 1.783, 12.56], [-10.094, 1.85, 12.937], [-5.372, 2.589, 12.936], [-8.566, -3.774, 13.029], [-2.11, 3.307, 13.126], [-5.24, -3.159, 13.08], [-4.131, 4.071, 13.502], [-7.173, -2.2, 13.383], [-7.108, -0.179, 13.308], [-0.364, -0.176, 13.363], [-10.496, -4.584, 13.812], [-7.308, 1.936, 13.711], [-11.926, -1.16, 13.662], [-4.806, -1.35, 14.173], [-9.141, -0.207, 14.295], [-2.321, -0.19, 14.307], [-10.098, 4.386, 15.705], [-9.824, 1.456, 15.627], [-9.239, -1.582, 15.846], [-12.427, 1.891, 15.865], [-11.98, -1.115, 15.801], [-11.597, -3.948, 16.025], [-14.771, -0.501, 16.14], [-14.262, -3.261, 15.74], [-14.127, -6.294, 15.741], [-17.219, -2.694, 15.834], [-6.787, 1.06, 15.899], [-5.37, -0.944, 18.044], [-8.492, 2.598, 18.002], [-8.079, -0.368, 18.052], [-11.174, 3.18, 18.079], [-10.767, 0.217, 18.055], [-10.436, -2.75, 18.137], [-13.49, 0.794, 18.168], [-13.203, -2.202, 18.146], [-12.862, -5.148, 18.113], [-16.03, -1.625, 18.129], [-15.607, -4.525, 18.073], [-9.993, 4.349, 20.387], [-9.63, 1.388, 20.387], [-9.266, -1.572, 20.387], [-12.383, 1.981, 20.387], [-12.02, -0.98, 20.387], [-11.657, -3.94, 20.387], [-14.773, -0.388, 20.387], [-14.41, -3.348, 20.387], [-14.047, -6.309, 20.387], [-17.164, -2.756, 20.387], [-6.876, 0.796, 20.387], [-5.318, -0.98, 22.718], [-8.435, 2.573, 22.718], [-8.071, -0.388, 22.718], [-11.188, 3.165, 22.718], [-10.825, 0.204, 22.718], [-10.462, -2.756, 22.718], [-13.578, 0.796, 22.718], [-13.215, -2.164, 22.718], [-12.852, -5.125, 22.718], [-15.968, -1.572, 22.718], [-15.605, -4.533, 22.718]]}, "run_times": ["search of a film's placings with PET-MAD (116 atoms): 77 s on 16 vCPUs (AMD EPYC).", "r²SCAN+rVV10 relaxation of a slab, 5 runs (44 to 116 atoms): 42 to 809 s each on 16 vCPUs (AMD EPYC, Intel Xeon).", "r²SCAN+rVV10 levels of a slab (116 atoms): 147 s on 16 vCPUs (Intel Xeon)."]}